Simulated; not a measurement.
{"formula": "C17H17NO4Zn", "space_group": "C2", "property": "orbital make-up of the electronic states", "method": {"name": "r²SCAN+rVV10, with Löwdin's projections of the states", "program": "our DFT code", "known_error": "In our tests on 61 crystals, our DFT code and VASP agreed within 0.05 eV on a centre and 1 point on a share nine times in ten, but another choice of orbitals often changes a share by 10 to 60% of itself, and typically moves a centre by 0.1 eV, or by 0.3 for an early metal's d and 0.7 for a metal's p."}, "notes": ["Our DFT code projects the states on free atoms' orbitals, made orthogonal by Löwdin's method, and our own script averages over energy, so counts and shares are approximate.", "A shell's centre is the mean energy of the middle 80% of its filled states, over all its element's atoms, and its marks are the means around their 10% and 90% points. Its count includes its share of the bonds, so a formally empty shell has one too.", "What a shell has below the lowest energy that is counted, as in the 2s bands of N, O and F, is left out, so its count can be short.", "In our tests against measurement (in arXiv:1505.05245 and arXiv:2007.11150), r²SCAN put the d states of Zn and Cd 1.6 to 3.2 eV too high.", "Energies are from the valence-band top, and states are counted down to −12 eV, or −17 for Zn 3d. A shell may have gaps between its marks, so its centre is a mean and needn't be a level. Weight in a distant band can pull a mark far out, and the centre too.", "The shares of the highest filled and the lowest empty state are means over any states that are degenerate with them. Those within 0.3 eV can differ, since a flatter band nearby can outweigh that state.", "The rest of the states lies in shells that aren't named, such as most elements' outer s, or in no orbital, as between the atoms. Most metals' empty p shells aren't projected on, so their neighbours' counts and shares take in part of that weight.", "The remaining notes are on the crystal's structure and ground state.", "The gap in r²SCAN+rVV10 is typically 20 to 30% too narrow, by our tests."], "values": {"filled_shells": {"N 2p": {"electrons_per_atom": 3.8, "centre_eV": -5.13, "lower_mark_eV": -9.6, "upper_mark_eV": -0.9}, "H 1s": {"electrons_per_atom": 0.7, "centre_eV": -5.59, "lower_mark_eV": -9.9, "upper_mark_eV": -2.6}, "Zn 3d": {"electrons_per_atom": 10.0, "centre_eV": -4.16, "lower_mark_eV": -5.6, "upper_mark_eV": -2.6}, "C 2p": {"electrons_per_atom": 2.8, "centre_eV": -4.72, "lower_mark_eV": -9.1, "upper_mark_eV": -0.9}, "O 2p": {"electrons_per_atom": 4.8, "centre_eV": -3.45, "lower_mark_eV": -7.5, "upper_mark_eV": -0.8}}, "shares_within_0.3_eV_of_the_valence_band_top_percent": {"O 2p": 55, "Zn 3d": 15, "N 2p": 14, "C 2p": 7, "H 1s": 5, "the rest": 4}, "shares_within_0.3_eV_of_the_conduction_band_bottom_percent": {"C 2p": 86, "H 1s": 3, "O 2p": 1, "the rest": 9}, "shares_of_the_highest_filled_state_percent": {"O 2p": 57, "N 2p": 15, "Zn 3d": 14, "C 2p": 6, "H 1s": 4, "the rest": 4}, "shares_of_the_lowest_empty_state_percent": {"C 2p": 85, "H 1s": 4, "the rest": 11}}, "structure": {"cell": {"a": 32.761, "b": 6.404, "c": 7.316, "beta": 90.54}, "sites": [["N", "4c", 0.1713, -0.0063, 0.1531], ["H", "4c", -0.0089, 0.7253, 0.2815], ["H", "4c", 0.0201, 0.0431, 0.1388], ["H", "4c", 0.0181, 0.3895, 0.7997], ["H", "4c", 0.0361, 0.064, 0.634], ["H", "4c", 0.038, 0.46, 0.4181], ["H", "4c", 0.072, 0.5922, 0.9595], ["H", "4c", 0.0937, 0.0997, 0.1354], ["H", "4c", 0.1065, 0.9314, 0.6452], ["H", "4c", 0.1123, 0.515, 0.4131], ["H", "4c", 0.1435, 0.4611, 0.9633], ["H", "4c", 0.1456, 0.813, 0.9369], ["H", "4c", 0.1568, 0.1338, 0.1605], ["H", "4c", 0.1623, 0.9002, 0.422], ["H", "4c", 0.17, 0.6964, 0.2669], ["H", "4c", 0.1818, 0.0299, 0.695], ["H", "4c", 0.1941, 0.2114, 0.8677], ["H", "4c", 0.2026, 0.5557, 0.514], ["Zn", "4c", 0.2328, 0.0557, 0.2352], ["C", "4c", 0.0239, 0.7485, 0.279], ["C", "4c", 0.0401, 0.927, 0.1997], ["C", "4c", 0.0494, 0.3346, 0.7994], ["C", "4c", 0.0501, 0.6005, 0.3557], ["C", "4c", 0.0593, 0.1509, 0.7083], ["C", "4c", 0.0821, 0.9585, 0.198], ["C", "4c", 0.0796, 0.4479, 0.8897], ["C", "4c", 0.0921, 0.6313, 0.3529], ["C", "4c", 0.0992, 0.0775, 0.7128], ["C", "4c", 0.1085, 0.8112, 0.2742], ["C", "4c", 0.1196, 0.3744, 0.8926], ["C", "4c", 0.1297, 0.187, 0.8067], ["C", "4c", 0.1541, 0.8453, 0.2847], ["C", "4c", 0.1716, 0.0945, 0.8252], ["C", "4c", 0.1718, 0.9145, 0.9654], ["C", "4c", 0.2106, 0.7873, 0.9394], ["C", "4c", 0.2212, 0.4267, 0.4618], ["O", "4c", 0.207, 0.3258, 0.3283], ["O", "4c", 0.2103, 0.6599, 0.8086], ["O", "4c", 0.2409, 0.8207, 0.0415], ["O", "4c", 0.2451, 0.8898, 0.4597]], "relaxed_in": "r²SCAN+rVV10", "starting_structure": "a measured one from the Crystallography Open Database"}, "ground_state": {"method": "r²SCAN+rVV10", "program": "our DFT code", "energy_above_hull_meV_per_atom": 150, "magnetic_order": "none"}, "notes_on_the_results": {"notes": ["The remaining notes are on the crystal's structure and ground state.", "Its volume ends 6% smaller than in the measured structure from which it began. The calculation leaves out thermal and zero-point expansion."]}, "run_times": {"this_property": ["Our DFT code, r²SCAN+rVV10 single point with density of states (80 atoms, 4×4×4 k-mesh, 648-point k-mesh for the density of states): 17 min on 16 vCPUs (AMD EPYC)."]}}